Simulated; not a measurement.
{"formula": "LuCuSb2", "space_group": "P4/nmm", "property": "Mössbauer parameters", "of": {"nucleus": "121Sb"}, "method": {"name": "r²SCAN", "program": "dft", "known_error": "In our tests its isomer shifts missed 16 measured ones by 0.5 mm/s on average, and its quadrupole couplings missed 83 measured ones of various elements, three of them Sb's, by 10% in the median."}, "notes": ["The parameters are for atoms at rest. Velocities are for the γ ray of 37.13 keV. The coupling is eQVzz, for the ground level's tabulated quadrupole moment Q of −543 mb (Stone, IAEA, INDC(NDS)-0833, 2021). A site's number counts its element's sites in the structure's order.", "The isomer shift is against InSb, from the density at the nucleus by a straight line that is fitted to the measured shifts of 16 sites. In our tests that line put InSb itself at +0.47 mm/s, and not at zero. How well it ranks similar crystals hasn't been tested.", "Spin–orbit coupling is left out, which can move the gradients at and beside Lu and Sb. In our tests it moved some heavy elements' by next to nothing, and Bi's in Bi₂Se₃ by over half."], "caution": "Some of these results are doubtful; see the notes after them.", "values": {"sites": {"Sb1": {"isomer_shift_mm_per_s": -1.15, "quadrupole_coupling_mm_per_s": 13.88, "Vzz_1e21_V_per_m2": -31.7, "asymmetry": 0, "Vzz_axis": "along c"}, "Sb2": {"isomer_shift_mm_per_s": 1.51, "quadrupole_coupling_mm_per_s": -2.41, "Vzz_1e21_V_per_m2": 5.5, "asymmetry": 0, "Vzz_axis": "along c"}}, "mean_isomer_shift_mm_per_s": 0.18}, "structure": {"origin_choice": 2, "cell": {"a": 4.222, "c": 9.873}, "sites": [["Lu", "2c", 0.25, 0.25, 0.2533], ["Cu", "2a", 0.75, 0.25, 0], ["Sb", "2b", 0.75, 0.25, 0.5], ["Sb", "2c", 0.25, 0.25, 0.8372]], "relaxed_in": "r²SCAN", "starting_structure": "a calculated one from the Materials Project"}, "ground_state": {"method": "r²SCAN", "program": "dft", "energy_above_hull_meV_per_atom": 37, "magnetic_order": "none"}, "notes_on_the_results": {"notes": ["At Sb2, a coarser mesh of k-points changes the quadrupole coupling by 0.21 mm/s.", "By Löwdin's projections, Sb1's valence shell holds 1.63 s and 3.38 p electrons, of which the p orbital along the axis of Vzz holds 1.37 electrons, and the two across it 1.01 each on average; Sb2's valence shell holds 1.54 s and 3.96 p electrons, of which the p orbital along the axis of Vzz holds 1.30 electrons, and the two across it 1.33 each on average. These counts move charge from anions to cations, so they compare only between sites with like neighbours, and to about 0.03 electron. In our tests such counts followed large changes of a gradient, but not always those of about 10%. In a few test crystals an s electron was worth about −19 mm/s of shift, and a p electron +1."]}, "run_times": {"this_property": ["r²SCAN single point with electric field gradients (8 atoms, 2,250 k-points): 20 s on 16 vCPUs (AMD EPYC).", "r²SCAN single point with electric field gradients (8 atoms, 1,152 k-points): 42 s on 4 vCPUs (AMD EPYC).", "r²SCAN single point (8 atoms, 486 k-points): 23 s on 4 vCPUs (AMD EPYC).", "Together these used 9.7 vCPU-minutes."]}}